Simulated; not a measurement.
{"formula": "Mn2Si", "space_group": "P-62m", "property": "electric field gradients and quadrupole couplings", "method": {"name": "r²SCAN", "program": "dft", "known_error": "In our tests on 74 crystals, none a known magnet or with a U, 83 quadrupole couplings lay typically 10% from the measured ones, but small ones can be far off, and in four salts with nearly degenerate d orbitals Fe's Mössbauer splittings were mostly 1.6 to 3 times too large."}, "notes": ["The gradients are for atoms at rest. Vzz is the tensor's principal value of largest size. A coupling is the size of eQVzz/h, for the isotope's tabulated quadrupole moment Q (Stone, IAEA, INDC(NDS)-0833, 2021). A site's number counts its element's sites in the structure's order.", "The gradients are those of the magnetic state, whose order, uneven filling of the orbitals or slight distortion can give a site a gradient or an asymmetry that the structure's symmetry forbids. Where it makes a site's atoms differ, the largest is given. An NQR line leaves out the hyperfine field of that order, which would split it.", "The remaining notes are on the crystal's structure and ground state.", "r²SCAN can give a metal moments that are too large, or that the real one lacks, and can choose the wrong order.", "r²SCAN's large moments on Mn made several metals' volumes over 5% too large in our tests."], "caution": "Some of these results are doubtful; see the notes after them.", "structure": {"cell": {"a": 6.424, "c": 3.28}, "sites": [["Mn", "3f", 0.3987, 0, 0], ["Mn", "3g", 0.7395, 0, 0.5], ["Si", "1a", 0, 0, 0], ["Si", "2d", "1/3", "2/3", 0.5]], "relaxed_in": "r²SCAN", "starting_structure": "a calculated one from the Open Quantum Materials Database"}, "values": {"sites": {"Mn1": {"Vzz_1e21_V_per_m2": -2.46, "asymmetry": 0.95, "Vzz_axis": "at right angles to c (towards a neighbouring Si)", "isotope": "55Mn", "quadrupole_coupling_size_MHz": 19.6, "highest_NQR_line_MHz": 5.24}, "Mn2": {"Vzz_1e21_V_per_m2": -0.93, "asymmetry": 0.76, "Vzz_axis": "at right angles to c", "isotope": "55Mn", "quadrupole_coupling_size_MHz": 7.44, "highest_NQR_line_MHz": 2.05}, "Si1": {"Vzz_1e21_V_per_m2": -0.97, "asymmetry": 0.0}, "Si2": {"Vzz_1e21_V_per_m2": 3.45, "asymmetry": 0.0}}}, "ground_state": {"method": "r²SCAN", "program": "dft", "energy_above_hull_meV_per_atom": 29, "magnetic_order": "ferromagnetic"}, "notes_on_the_results": {"notes": ["By Löwdin's projections, Mn1's d orbitals hold 5.79 electrons, and dxy + dx²−y² − (dxz + dyz)/2 − dz² is −0.06, with z along the axis of Vzz; Mn2's d orbitals hold 5.89 electrons, and dxy + dx²−y² − (dxz + dyz)/2 − dz² is −0.01, with z along the axis of Vzz. These counts move charge from anions to cations, so they compare only between sites with like neighbours, and to about 0.03 electron. A positive imbalance makes Vzz more positive, but uneven p orbitals, which aren't counted, often outweigh it.", "At Si1 and Si2, a coarser mesh of k-points may change the gradient by up to a quarter, or by 0.04 × 10²¹ V/m² where it is small.", "Where the asymmetry is near 1, Vzz's sign and axis say little."]}, "run_times": {"this_property": ["r²SCAN single point with electric field gradients, 2 runs (9 atoms, spin-polarised): 48 s (1,900 k-points) and 82 s (4,225 k-points) on 16 vCPUs (AMD EPYC).", "r²SCAN single point (9 atoms, 960 k-points, spin-polarised): 93 s on 4 vCPUs (AMD EPYC).", "Together these used 41 vCPU-minutes."]}}